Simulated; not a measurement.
{"formula": "ErPtZn", "space_group": "Pnma", "property": "plasma frequency and Fermi velocity", "method": {"name": "r²SCAN", "program": "Our DFT code and BoltzTraP2 26.3.1", "known_error": "In our tests on 28 metals, its plasma frequencies missed the measured ones by 13% in the median and were mostly too high, most of all in the magnets Fe and FeSn, at 1.7 and 2.6 times the measured."}, "notes": ["BoltzTraP2 interpolated the bands from 1071 irreducible k-points. The sums over the Fermi surface are at 300 K, without spin–orbit coupling. The plasma frequency is Drude's, unscreened. All electrons are taken to have one mean free path λ, which isn't calculated. Correlations that make electrons heavier are left out.", "The remaining notes are on the crystal's structure and ground state.", "Er is calculated as trivalent, with its 4f electrons held in the core, so their moment and levels are left out. Its PAW file is pslibrary's, regenerated with an added f projector that was set by agreement with VASP.", "The ground state's values with spin–orbit coupling are our DFT code's without it, plus the changes that VASP finds in r²SCAN, since our DFT code can't add it with our PAW files that hold 4f electrons in the core."], "caution": "The crystal's structure or ground state is in some doubt; see the notes after the results.", "values": {"plasma_frequency_eV": 4.21, "rms_fermi_velocity_1e5_m_per_s": 5.47, "resistivity_times_mean_free_path_1e-16_ohm_m2": 16.4, "lowest_plasma_frequency_eV": 3.09, "highest_plasma_frequency_eV": 4.95, "resistivity_times_mean_free_path_along_best_axis_1e-16_ohm_m2": 11.2, "resistivity_times_mean_free_path_along_worst_axis_1e-16_ohm_m2": 33.8}, "structure": {"cell": {"a": 6.869, "b": 4.056, "c": 8.113}, "sites": [["Er", "4c", 0.0454, 0.25, 0.1851], ["Pt", "4c", 0.2493, 0.25, 0.8773], ["Zn", "4c", 0.1344, 0.25, 0.5631]], "relaxed_in": "r²SCAN", "starting_structure": "a calculated one from the Materials Project"}, "ground_state": {"method": "r²SCAN", "program": "our DFT code", "energy_above_hull_meV_per_atom": 0, "magnetic_order_without_4f_moments": "none"}, "notes_on_the_results": {"notes": ["The plasma frequency is 4.95 eV along b, 4.37 along a and 3.09 along c, with a root mean square of 4.21. On their own k-mesh, these sums have 0.43 states per eV and atom at the Fermi level.", "The resistivity times λ is 11.2 × 10⁻¹⁶ Ω m² along b, 15.6 along a and 33.8 along c, with a harmonic mean of 16.4.", "The remaining notes are on the crystal's structure and ground state.", "Learned potentials relaxed some other structures of this formula and put them higher, and DFT didn't calculate them, so one may still be lower."]}, "run_times": {"this_property": ["Our DFT code, r²SCAN single point with band energies, 7 runs (12 atoms, 200 k-points): from 12 s (bands at 69 k-points) to 37 s (bands at 1,071 k-points) on 16 vCPUs (AMD EPYC), summing to 2.7 min.", "BoltzTraP2, band interpolation and Boltzmann transport, 4 runs (12 atoms, 8 bands): from 11 s (69 irreducible k-points) to 15 s (1,071 irreducible k-points) on 4 vCPUs (Intel Xeon), summing to 51 s.", "Together these used 46 vCPU-minutes."]}}